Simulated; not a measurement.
{"material": "amorphous Sn₅₁Zn₁₈In₁₇Ga₁₄ oxide", "nominal_atomic_percent": {"Ga": 5.25, "In": 6.38, "O": 62.48, "Sn": 19.14, "Zn": 6.75}, "how_its_cells_were_made": "The learned potential PET-MAD-S 1.6 cooled 6 melts of about 102 atoms (starting temperature 3400 to 4100 K) at 76 to 89 K/ps, with its pressure corrected to DFT's, to 45% of their starting temperature, and then to 300 K in a few ps. VASP, in r²SCAN+rVV10 without spin, then relaxed each glass's atoms and volume at 0 K. Springs kept the hot anions from pairing. So fast a quench leaves more disorder than a real glass has, and the composition may really crystallise or unmix.", "cell": "Number 3 of 6. One cell's values scatter about the glass's.", "atoms_in_the_cell": {"Ga": 5, "In": 7, "O": 63, "Sn": 19, "Zn": 7}, "structure": {"method": "A learned potential's quench, last relaxed in r²SCAN+rVV10 by our DFT code.", "cubic_cell_side_angstrom": 10.824, "positions_angstrom": {"Ga": [[2.65, 8.15, 5.15], [9.18, 10.55, 1.28], [8.75, 7.06, 9.53], [1.8, 2.18, 2.87], [0.48, 5.35, 9.05]], "In": [[3.41, 10.16, 2.86], [10.67, 2.81, 10.82], [1.58, 8.08, 8.5], [4.71, 3.1, 1.9], [0.17, 10.43, 3.7], [6.54, 4.01, 4.76], [4.94, 8.65, 9.0]], "O": [[7.48, 6.42, 10.71], [5.07, 7.09, 0.73], [3.95, 10.06, 4.98], [10.76, 4.41, 4.11], [1.12, 9.59, 10.05], [1.21, 3.88, 9.72], [7.51, 2.37, 6.9], [6.44, 9.25, 10.33], [9.59, 2.11, 5.08], [9.6, 1.06, 2.52], [5.55, 6.65, 8.49], [10.6, 9.03, 7.86], [5.44, 9.24, 3.01], [10.21, 1.05, 7.37], [8.14, 7.53, 7.92], [0.95, 1.27, 9.96], [6.82, 4.05, 9.05], [7.28, 7.83, 5.47], [7.55, 7.21, 2.49], [9.57, 10.04, 5.21], [4.07, 10.08, 0.8], [9.48, 8.36, 10.5], [3.84, 4.98, 10.7], [2.22, 1.39, 6.99], [1.79, 9.15, 3.89], [1.04, 6.63, 10.31], [1.05, 6.24, 7.56], [6.9, 10.71, 4.88], [10.27, 9.34, 2.08], [6.5, 1.27, 9.5], [8.22, 4.82, 3.49], [7.38, 2.37, 3.75], [8.12, 10.2, 7.47], [4.64, 1.19, 3.02], [9.07, 2.73, 9.44], [10.34, 3.95, 6.98], [2.01, 6.34, 4.91], [2.57, 5.79, 2.27], [4.82, 1.48, 6.48], [3.7, 10.6, 8.99], [4.34, 7.34, 4.76], [3.28, 7.65, 9.55], [4.57, 4.4, 5.59], [1.85, 0.55, 1.92], [9.46, 5.39, 9.08], [6.38, 4.27, 0.78], [9.14, 0.24, 10.34], [2.47, 8.94, 6.83], [1.19, 1.34, 4.41], [2.05, 8.27, 1.37], [4.22, 3.42, 8.35], [7.5, 10.13, 1.86], [1.79, 3.79, 5.96], [3.66, 1.99, 0.24], [9.91, 7.0, 5.46], [7.58, 5.01, 6.3], [5.36, 4.78, 3.13], [5.31, 9.38, 7.08], [8.87, 3.55, 1.18], [10.13, 6.18, 1.66], [0.47, 3.15, 1.98], [6.45, 1.7, 1.23], [3.07, 3.41, 3.26]], "Sn": [[0.16, 7.91, 0.88], [7.43, 2.75, 10.62], [0.42, 5.45, 5.79], [6.38, 8.45, 1.4], [8.13, 5.5, 1.57], [5.67, 8.97, 5.08], [8.51, 3.94, 7.81], [9.12, 8.58, 6.55], [10.6, 10.72, 8.98], [0.51, 2.21, 6.16], [9.39, 2.99, 3.25], [3.51, 3.02, 6.57], [3.64, 5.41, 3.99], [5.69, 5.52, 10.09], [8.4, 0.76, 6.05], [6.53, 0.66, 3.05], [2.49, 0.18, 10.74], [3.04, 6.77, 0.52], [3.64, 10.67, 6.92]], "Zn": [[3.04, 3.38, 9.84], [8.4, 6.68, 4.26], [7.55, 10.42, 9.27], [5.25, 0.59, 0.01], [6.7, 6.57, 7.0], [0.78, 5.13, 2.5], [5.83, 2.27, 8.0]]}}, "density": {"method": "The volume that VASP's r²SCAN+rVV10 gave after the learned potential's quench.", "known_error": "It was 4% from the measured density (root mean square) in 45 oxide glasses and dense films.", "g_per_cm3": 6.38}, "thermal_conductivity": {"method": "Calculated by the harmonic theory of Allen and Feldman, in r²SCAN+rVV10 without spin, by our plane-wave PAW DFT code. That relaxed the cell's atoms again at its volume, to 0.003 eV/Å, and found its force constants by perturbation theory, at 500 eV and Γ. They were interpolated to 4×4×4 wavevectors, with the long-ranged forces of the Born charges. A mode's diffusivity sums its couplings to the others by the heat flux, and we gave that sum's delta function a Gaussian's standard deviation of 1 meV, which is four spacings of the lower half of the modes. The modes have Bose–Einstein statistics, and the structure is frozen at every temperature. Anharmonicity, the long free paths of sound waves, any electrons' heat and a film's interfaces are left out.", "known_error": "It usually reads low, and it failed its check on films. For about 55 bulk oxide glasses at room temperature, it gave a median 0.8 of the measured value, and 0.65 to 1.1 for eight in ten. About a quarter of those were measured as diffusivities, which we multiplied by our own heat capacities. For 19 oxide and nitride films the median was 0.8 too, but that range was 0.5 to 1.6, and it predicted the changes between one laboratory's films no better than assuming none. In–Zn and In–Ga–Zn oxides read 0.45 to 0.75, and no oxide of Hf or Zr could be checked. Other temperatures are nearly unchecked, and the cold values can be much lower still, as Si₃N₄'s was at 100 K.", "at_300_k_w_per_m_k": 0.846, "along_x_y_and_z_at_300_k_w_per_m_k": [0.825, 0.851, 0.862], "by_temperature_w_per_m_k": {"100 K": 0.464, "150 K": 0.616, "200 K": 0.721, "250 K": 0.795, "300 K": 0.846, "400 K": 0.909, "500 K": 0.944, "600 K": 0.964}}, "dielectric_response": {"method": "Perturbation theory in r²SCAN+rVV10 by our DFT code, on a shifted 2×2×2 mesh, with the ions' part from the harmonic modes at Γ. One soft mode can dominate that part in a cell.", "known_error": "These weren't themselves checked against measurements. In 356 oxide cells both constants were a median 2% above those of a method in VASP, whose static constant erred by about 25% against measured oxides. That one was 1.6 to 1.8 times too high for five of nine films with much La or Zr, and only 0.4 to 0.6 of the four highest measured constants, those of Nb₂O₅, SrTa₂O₆, LaLuO₃ and a bismuth borate.", "electronic_dielectric_constant": 4.22, "static_dielectric_constant": 13.9, "mean_born_charges_e": {"Ga": 2.89, "In": 3.33, "O": -2.08, "Sn": 4.12, "Zn": 2.16}}, "run_times": ["r²SCAN+rVV10 relaxation, perturbation theory with a field and Allen–Feldman sums in our DFT code (101 atoms): 762 s on 16 vCPUs (AMD EPYC)."]}